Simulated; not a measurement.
{"formula": "Sb2Se3", "space_group": "Pnma", "property": "relaxed structure and ground state", "method": {"name": "vdW-DF-cx", "program": "VASP 6.6.1", "in_general": "The crystal is relaxed with density functional theory in VASP, a plane-wave PAW code, using vdW-DF-cx, a nonlocal van der Waals functional, with spin. DFT starts from a learned potential's guess (PET-MAD or PET-OMat) where that lies near the starting structure, and from the starting structure too where the guess goes far. A few collinear magnetic orders are tried wherever a moment survives, and the relaxation keeps the starting symmetry unless such an order lowers it. All this is at 0 K, for perfectly ordered crystals, without zero-point energy, spin–orbit coupling or a Hubbard U. VASP gives the energies, forces and stresses, and our own optimiser moves the atoms and the cell, with the stress corrected for the finite cutoff."}, "structure": {"cell": {"a": 11.736, "b": 3.994, "c": 11.387}, "sites": [["Sb", "4c", 0.0204, 0.25, 0.1704], ["Sb", "4c", 0.3494, 0.25, 0.9598], ["Se", "4c", 0.0554, 0.25, 0.6325], ["Se", "4c", 0.2154, 0.25, 0.3013], ["Se", "4c", 0.3708, 0.25, 0.5533]], "relaxed_in": "vdW-DF-cx", "starting_structure": "a measured one from the Crystallography Open Database", "before_relaxation": {"space_group": "Pnma", "cell": {"a": 11.68, "b": 3.98, "c": 11.58}, "sites": [["Sb", "4c", 0.0305, 0.25, 0.172], ["Sb", "4c", 0.3522, 0.25, 0.9603], ["Se", "4c", 0.0534, 0.25, 0.6268], ["Se", "4c", 0.2132, 0.25, 0.3065], ["Se", "4c", 0.3698, 0.25, 0.5566]]}}, "values": {"volume_Å3_per_atom": 26.69, "density_g_per_cm3": 5.98, "formation_energy_eV_per_atom": -0.254, "band_gap_eV": 0.78, "least_direct_gap_eV": 0.81, "magnetic_order": "none"}, "measured": ["Measured at an unlisted temperature: a = 11.680 Å, b = 3.980 Å and c = 11.580 Å (Zeitschrift für anorganische und allgemeine Chemie 263, 280, 1953; COD 1537807). The relaxed volume is 0.8% smaller. In the measured cell, the relaxed fractional coordinates put every atom within 0.12 Å of its measured place."], "notes_on_the_results": {"notes": ["Relaxed Sb₂Se₃: space group Pnma, 20 atoms in the primitive cell, 26.69 Å³ per atom, 5.98 g/cm³", "Neighbours: Sb1 has 6 Se (3 at 2.72 to 2.73 and 3 at 3.09 to 3.13 Å) [1 more Se at 3.59 Å]. Sb2 has 7 Se (5 at 2.64 to 3.02 and 2 at 3.43 Å). Se1 has 5 Sb (1 at 2.64, 2 at 3.02 and 2 at 3.13 Å). Se2 has 3 Sb (1 at 2.73 and 2 at 2.80 Å). Se3 has 5 Sb (2 at 2.72, 1 at 3.09 and 2 at 3.43 Å, the nearest two 94° apart). The shortest Sb–Sb distance is 3.99 Å.", "The strongest bonds, judged by their lengths, form layers, and the shortest contact between those is Se–Se at 3.40 Å.", "Formation energy: −0.254 eV per atom, from rhombohedral Sb (space group R-3m) and trigonal Se (space group P3_121).", "Magnetism: no moments survive from a start with parallel spins.", "Band gap (vdW-DF-cx): 0.78 eV, indirect, from a point near k = (0, 0, 0.2) to a point near k = (0.33, 0.29, 0). The least direct gap is 0.81 eV, at a point near k = (0, 0, 0.2). Here k is in the reciprocal axes of the conventional cell."]}, "run_times": {"this_calculation": ["VASP, vdW-DF-cx single point (20 atoms, 12 k-points, spin-polarised, light settings): 3.0 min on 32 vCPUs (AMD EPYC).", "The learned potential PET-OMat, finite-difference Hessian to precondition DFT's relaxation, 3 runs (20 atoms): 7 to 13 s each on 4 vCPUs (AMD EPYC), summing to 30 s.", "VASP, vdW-DF-cx relaxation, 3 runs (20 atoms): from 5.0 min (20 k-points, 4 steps) to 12 min (12 k-points, 10 steps) on 32 vCPUs, summing to 25 min.", "VASP, vdW-DF-cx single point with band energies (20 atoms, 40 k-points, bands at 96 k-points): 8.8 min on 32 vCPUs (AMD EPYC).", "Together these used 20 vCPU-hours."]}}